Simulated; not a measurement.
{"formula": "Ti3NbGa2N2", "space_group": "P3m1", "property": "optical response and colour of a metal", "method": {"name": "r²SCAN", "program": "dft", "known_error": "In our tests on 21 metals, its reflectance near 633 nm missed the measured one by 4 percentage points in the median, but by 19 to 28 in copper, TiN and AuAl₂, and in an earlier test by 38 in VN."}, "notes": ["The spectrum is that of independent particles, without local fields or spin–orbit coupling. The free electrons' damping isn't calculated, but taken as 0.1 eV. The transitions between bands are smeared by 0.1 eV, and their lifetimes, which would smooth peaks and dips, are left out.", "A reflectance is a flat surface's at normal incidence, and the colour is that of its mirror reflection in daylight. They and ε are means over polarisations. The film is free-standing and has that mean ε, and the sunlight is AM1.5G. The sphere is far smaller than the wavelength, and a value for a range is a mean over photon energy. The dip is the lowest clear local minimum from 390 to 750 nm, and its place is only rough.", "The lowest plasmon is taken as the first energy at which ε₁ rises through zero with an ε₂ under 2, or under 5 if that zero is sharp. The strongest peak of energy loss can lie far higher. Over 8 eV ε₁ often grazes zero, so the plasmon can be many eV wide, and another zero could have counted. Its energy hasn't been tested against measurement."], "structure": {"cell": {"a": 3.011, "c": 13.424}, "sites": [["Ti", "1a", 0, 0, 0], ["Ti", "1a", 0, 0, 0.3214], ["Ti", "1b", "1/3", "2/3", 0.493], ["Nb", "1b", "1/3", "2/3", 0.8193], ["Ga", "1a", 0, 0, 0.6536], ["Ga", "1b", "1/3", "2/3", 0.1606], ["N", "1c", "2/3", "1/3", 0.4068], ["N", "1c", "2/3", "1/3", 0.9187]], "relaxed_in": "r²SCAN", "starting_structure": "a calculated one from the Open Quantum Materials Database"}, "values": {"unscreened_plasma_energy_of_free_electrons_eV": 3.64, "least_unscreened_plasma_energy_over_polarisations_eV": 2.45, "polarisation_of_plasmon_and_onset": "across c", "lowest_plasmon_eV": 15.98, "interband_onset_eV": null, "reflectance_percent": {"450 nm": 52, "550 nm": 56, "633 nm": 51, "650 nm": 51}, "permittivity_at_633_nm": {"ε1": 6.8, "ε2": 22}, "dip_in_reflectance": {"wavelength_nm": 720, "reflectance_percent": 50}, "interband_ε2": {"0.5 eV": 51, "0.75 eV": 29, "1 eV": 31, "1.25 eV": 29, "1.5 eV": 22, "2 eV": 22, "3 eV": 13, "5 eV": 12}, "colour_CIELAB": {"L*": 79, "a*": -5, "b*": 2, "C*": 5}, "sunlight_absorbed_by_an_opaque_piece_percent": 45, "daylight_through_a_10_nm_film_percent": 18, "width_of_hyperbolic_range_eV": 0.0, "absorption_of_a_small_sphere_in_water_um2_per_um3": {"400 to 700 nm": 13, "700 to 1350 nm": 5.2}, "mean_interband_ε2_from_800_to_2500_nm": 31}, "ground_state": {"method": "r²SCAN", "program": "dft", "energy_above_hull_meV_per_atom": 63, "magnetic_order": "none"}, "notes_on_the_results": {"notes": ["The free electrons' plasma energy is 3.64 eV (4.1 across c and 2.4 along c). The plasmon is given for light polarised across c, where the crystal conducts best. That polarisation's ε₁ first rises through zero at 0.81 eV, but with an ε₂ of 34 that is too damped to count as a plasmon. The lowest zero that is sharp, or has little loss, is the plasmon at 15.98 eV.", "Up to 8 eV, the mean ε₂ of the transitions between bands has local peaks of 26 at 2.2 eV and 13 at 5.3 eV. For light polarised across c, the ε₂ of the transitions between bands is already over 1 at 0.3 eV, the lowest energy that is looked at, so no onset is given. A clear window, in which it stays under 1 just above the plasmon, is looked for only where the plasmon lies under 5 eV.", "At 633 nm, depending on the polarisation, it reflects 53% across c and 48% along c, a contrast of 4 points by the unrounded values.", "The absorption of a small sphere of it in water has no strong, clear peak between 0.5 and 5 eV, but rises to 36 μm² per μm³ by 5 eV. The sphere's plasmon needs ε₁ near −3.5 and a small ε₂.", "From 2.28 eV to 3.03 eV, ε₁ is negative for one polarisation and positive for another, and that is the widest of several such stretches. But to count as hyperbolic it has to be larger in size than ε₂ in both, and no such range is 0.05 eV wide. Within that stretch it comes nearest at 2.43 eV, where ε is −4.9 + 22i across c and 4.8 + 21i along c."]}, "run_times": {"this_property": ["r²SCAN single point with independent-particle optics (8 atoms, 784 k-points, 98 bands, k·p interpolation between the k-points): 78 s on 4 vCPUs (AMD EPYC)."]}}